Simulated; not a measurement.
{"material": "amorphous SiO₂/largely crystalline HfO₂ with an oxide layer of 75% P and 25% Dy", "family": "dipole layers between amorphous silica and largely crystalline hafnia", "design": {"dopant": "Dy", "codopant": "P", "share": 75}, "added_cations_1e14_per_cm2": {"Dy": 1.81, "P": 5.44}, "method": "Learned potentials made this structure. NEP89 quenched the two films, and PET-MAD relaxed them, and then, with every mass set to 25 u, melted the middle of the stack at 5000 K, held it at 3200 K for 4.5 ps, cooled it to 1400 K in 9 ps and then to 100 K, and relaxed it. r²SCAN in our DFT code at 500 eV (PAW, Γ point, dipole correction) then relaxed it for up to 12 steps, towards 0.12 eV/Å. Atoms tagged 0 stayed where the potentials put them, and those tagged 2 moved as one body. The undoped stacks' and crystalline oxides' values were calculated beforehand in our DFT code, with the same PAW files. A threshold shift is the vacuum step of a blank, which is the same stack with a layer of HfO₂, less this stack's. The learned potential is poor for open 4f shells, so it melted Y in place of Dy, and only the DFT relaxation tells the two apart. There Dy is trivalent, with its 4f electrons held in the core, so their levels are left out of the gap. In trials with P alone, no chain of bonds joined the silica to the hafnia in 3 of 16 cells. The shift of such a cell is that of two separate faces with the oxide between them, and not of a bonded gate stack.", "check_against_measurements": "This method missed its check: for six elements, differences between mean shifts were 0.32 V off, where 0.25 was allowed and predicting no change gives 0.44. That supports a large change's direction, and not its size. The other quantities are unchecked. Measured with Dy alone, in other stacks: about −0.25 V from a 1 nm cap, of which an unknown share reached the interface (Van Elshocht et al., Journal of Vacuum Science and Technology B 27, 209, 2009). No measured shift was compared for P.", "limits": "There is no silicon channel, gate metal or fixed charge, and the layer was put at the interface by hand. The potentials have no explicit long-range electrostatics. PET-MAD's energies favour large dipoles more than r²SCAN's do, so it probably exaggerates differences between layers. The slab's free faces can set its gap. The melt's height is fixed by an assumed volume for each oxide, which the added thickness mostly repeats.", "note": "This is one small glass. Its step scatters from glass to glass by 0.6 to 1.2 V, depending on the layer, so only the mean of many is a prediction. A state's shares are as our DFT code divides it among the atoms, and another division would give other shares.", "caution": "Some of these results are doubtful; see the notes after them.", "zero_of_the_shifts": "The blank only adds HfO₂ to HfO₂, which should shift nothing, yet its vacuum step lies 0.26 ± 0.05 V from that of the stack with no layer, for an unknown cause. So the zero of these shifts is unsure by about that much, and those from the blank were mostly more negative than the measured ones.", "threshold_shift_of_all_cells_V": {"mean": -0.463, "standard_error": 0.103, "cells": 126, "mean_from_the_stack_with_no_layer": -0.189}, "r2SCAN": {"vacuum_step_hafnia_less_silica_eV": -2.312, "slab_gap_eV": 3.783, "highest_filled_state_shares": {"Si": 0.04, "O": 0.94, "Hf": 0.0, "Dy": 0.03, "P": 0.0}, "lowest_empty_state_shares": {"Si": 0.0, "O": 0.39, "Hf": 0.61, "Dy": 0.0, "P": 0.0}, "threshold_shift_V": 0.916, "largest_force_left_eV_per_angstrom": 0.115, "dopants": {"Dy": {"effective_coordination_number": 4.75, "oxygen_bond_angstrom": 2.24, "share_of_its_oxygens_on_Si": 0.3, "share_of_its_oxygens_on_Hf": 0.0}, "P": {"effective_coordination_number": 3.78, "oxygen_bond_angstrom": 1.538, "share_of_its_oxygens_on_Si": 0.0, "share_of_its_oxygens_on_Hf": 0.45}}, "Si_O_Si_bridges": 47, "oxygens_on_one_Si": 2, "O_O_bonds": 0}, "structure_from_the_learned_potentials": {"cell_angstrom": [10.5, 10.5, 30.0], "elements": "Si O O Si O O O O O O O O O O Si O O O O Si O Si O Si O O O Si O O Si O Si Si O O O O O Si O O Si Si Si Si Si O O O O O O Si Si O O O Si Si Si Si O O O O O O Si Si O O O O Hf O O Hf Hf O O Hf O O O O O Hf Hf O O Hf Hf O O Hf O O O O O Hf O O O Hf Hf Hf O O Hf O O O Hf O O O O O O O O Hf O Hf Hf Hf Hf O O O O O O O O Hf Hf Hf Hf O O O O O O Dy P O O P P O O P O Dy P P O O O O O O O O O O", "tags": "10011111001101001000000010101101100110010001010000011001001111001111100122122122222111111222112121112121222112121222112211221121211122121222111111111111111111111111111111", "positions_angstrom": [[5.39, 5.335, 9.917], [6.033, 1.217, 6.296], [3.886, 8.082, 8.612], [3.121, 4.683, 11.77], [1.242, 1.331, 11.924], [10.261, 0.218, 16.641], [10.218, 0.6, 9.754], [6.678, 4.46, 10.403], [4.447, 2.524, 8.022], [1.002, 2.716, 5.259], [3.226, 3.147, 12.328], [7.466, 2.132, 11.119], [8.086, 0.843, 7.981], [1.667, 7.793, 9.902], [3.244, 1.565, 8.552], [6.092, 9.52, 7.828], [1.483, 4.883, 11.779], [9.304, 9.105, 8.03], [6.905, 5.936, 6.024], [1.547, 9.244, 5.863], [5.449, 5.414, 8.275], [9.769, 4.477, 8.491], [0.288, 3.91, 7.391], [2.596, 6.413, 5.986], [6.464, 10.46, 12.397], [10.462, 9.365, 5.583], [7.938, 10.093, 10.253], [6.982, 0.121, 6.998], [3.875, 5.828, 12.672], [3.919, 4.719, 10.333], [2.14, 1.703, 5.874], [9.188, 4.303, 11.56], [5.043, 6.992, 12.405], [4.805, 9.402, 8.799], [7.857, 9.764, 5.93], [8.804, 3.382, 9.205], [1.691, 7.545, 12.84], [8.753, 5.523, 7.801], [1.642, 5.239, 5.388], [2.793, 1.752, 11.635], [5.622, 3.816, 6.123], [9.032, 7.354, 5.967], [8.516, 5.862, 6.237], [7.732, 0.587, 11.543], [4.952, 2.414, 6.472], [0.044, 0.387, 11.373], [9.152, 8.893, 6.395], [4.192, 6.049, 5.966], [2.104, 0.169, 5.322], [2.278, 7.878, 5.281], [9.487, 4.816, 5.376], [2.834, 1.948, 10.032], [0.411, 9.354, 11.536], [5.515, 5.344, 6.639], [2.284, 7.912, 8.363], [5.246, 9.675, 10.296], [2.138, 6.531, 7.541], [2.01, 1.713, 7.51], [8.942, 10.395, 9.0], [0.972, 7.859, 11.433], [0.0, 5.226, 11.167], [8.013, 3.575, 10.619], [3.814, 0.082, 8.39], [1.738, 9.137, 7.466], [0.227, 5.13, 9.579], [9.194, 0.638, 12.265], [5.498, 6.705, 10.832], [3.839, 0.597, 12.071], [4.973, 9.978, 11.836], [0.465, 4.179, 5.801], [3.65, 2.209, 5.524], [4.487, 8.592, 12.516], [7.352, 10.033, 24.675], [2.105, 3.022, 24.692], [7.434, 8.189, 20.604], [2.105, 10.026, 24.68], [4.548, 6.519, 24.741], [2.095, 8.362, 20.47], [5.977, 3.022, 23.201], [9.792, 3.026, 24.738], [7.352, 3.029, 24.668], [0.732, 10.027, 23.208], [9.794, 6.529, 24.732], [8.907, 2.975, 20.92], [6.363, 4.743, 18.993], [8.695, 9.779, 20.165], [6.4, 1.256, 19.24], [5.281, 2.96, 19.101], [7.685, 4.702, 20.631], [2.104, 6.529, 24.691], [4.548, 3.017, 24.736], [0.734, 3.028, 23.217], [2.277, 4.967, 20.635], [8.9, 8.991, 17.283], [10.117, 4.777, 22.923], [5.025, 10.135, 19.343], [2.141, 8.274, 22.728], [3.911, 4.374, 19.68], [6.282, 10.023, 21.079], [7.308, 7.367, 16.262], [7.389, 8.276, 22.723], [10.105, 6.42, 19.344], [10.115, 8.278, 22.917], [0.954, 6.59, 21.063], [2.144, 4.779, 22.735], [8.647, 8.277, 24.305], [3.396, 1.269, 24.314], [7.792, 1.212, 20.606], [6.237, 6.403, 21.082], [7.39, 4.784, 22.719], [2.254, 1.11, 20.63], [4.548, 10.019, 24.739], [5.787, 8.235, 19.34], [9.794, 10.027, 24.731], [8.644, 1.277, 24.302], [7.388, 1.278, 22.717], [1.276, 3.033, 20.957], [8.793, 6.546, 20.913], [10.116, 1.28, 22.918], [4.861, 1.27, 22.917], [0.926, 10.053, 21.054], [3.453, 9.857, 20.678], [4.866, 4.773, 22.926], [3.396, 8.269, 24.314], [6.277, 3.064, 21.025], [5.029, 6.265, 19.363], [8.644, 4.777, 24.306], [10.18, 10.262, 18.742], [5.978, 10.023, 23.206], [9.061, 1.452, 18.961], [3.395, 6.75, 20.469], [0.529, 8.332, 19.103], [2.14, 1.282, 22.729], [4.864, 8.271, 22.923], [5.012, 2.326, 17.114], [7.354, 6.528, 24.685], [1.066, 1.228, 19.02], [0.735, 6.528, 23.214], [5.983, 6.523, 23.211], [3.4, 4.77, 24.319], [10.3, 3.064, 19.298], [4.169, 6.592, 17.599], [3.893, 1.551, 19.598], [0.098, 4.819, 15.12], [10.224, 8.695, 15.087], [0.013, 3.312, 17.19], [3.294, 8.82, 18.333], [0.943, 6.961, 14.762], [8.416, 7.443, 17.246], [6.139, 7.099, 13.551], [8.287, 4.137, 16.182], [7.786, 2.847, 15.298], [3.451, 7.87, 17.07], [9.691, 6.618, 17.112], [9.36, 2.521, 15.045], [9.863, 3.798, 15.931], [9.044, 4.673, 19.113], [6.139, 8.832, 14.878], [9.414, 9.708, 15.858], [5.728, 1.147, 16.419], [10.207, 6.788, 11.477], [2.092, 7.444, 16.523], [5.374, 0.668, 15.053], [1.022, 4.916, 19.125], [4.292, 8.483, 15.976], [8.09, 7.276, 18.742], [6.942, 3.101, 14.15], [5.733, 10.405, 17.337], [7.266, 1.798, 16.358], [8.141, 10.044, 15.146]]}, "structure_after_r2SCAN": {"cell_angstrom": [10.5, 10.5, 30.0], "elements": "Si O O Si O O O O O O O O O O Si O O O O Si O Si O Si O O O Si O O Si O Si Si O O O O O Si O O Si Si Si Si Si O O O O O O Si Si O O O Si Si Si Si O O O O O O Si Si O O O O Hf O O Hf Hf O O Hf O O O O O Hf Hf O O Hf Hf O O Hf O O O O O Hf O O O Hf Hf Hf O O Hf O O O Hf O O O O O O O O Hf O Hf Hf Hf Hf O O O O O O O O Hf Hf Hf Hf O O O O O O Dy P O O P P O O P O Dy P P O O O O O O O O O O", "tags": "10011111001101001000000010101101100110010001010000011001001111001111100122122122222111111222112121112121222112121222112211221121211122121222111111111111111111111111111111", "positions_angstrom": [[5.418, 5.262, 9.891], [6.033, 1.217, 6.296], [3.886, 8.082, 8.612], [3.2, 4.543, 11.769], [1.316, 1.191, 11.932], [10.742, -0.117, 16.151], [10.273, 0.568, 9.728], [6.738, 4.457, 10.396], [4.447, 2.524, 8.022], [1.002, 2.716, 5.259], [3.29, 3.023, 12.367], [7.454, 2.078, 11.005], [8.086, 0.843, 7.981], [1.594, 7.788, 9.83], [3.244, 1.565, 8.552], [6.092, 9.52, 7.828], [1.562, 4.773, 11.773], [9.304, 9.105, 8.03], [6.905, 5.936, 6.024], [1.547, 9.244, 5.863], [5.449, 5.414, 8.275], [9.769, 4.477, 8.491], [0.288, 3.91, 7.391], [2.596, 6.413, 5.986], [6.576, 10.357, 12.333], [10.462, 9.365, 5.583], [7.99, 10.046, 10.216], [6.982, 0.121, 6.998], [3.944, 5.693, 12.694], [3.991, 4.573, 10.342], [2.14, 1.703, 5.874], [9.247, 4.213, 11.565], [5.139, 6.841, 12.354], [4.805, 9.402, 8.799], [7.857, 9.764, 5.93], [8.838, 3.356, 9.192], [2.046, 7.572, 12.564], [8.753, 5.523, 7.801], [1.642, 5.239, 5.388], [2.855, 1.633, 11.649], [5.622, 3.816, 6.123], [9.032, 7.354, 5.967], [8.516, 5.862, 6.237], [7.783, 0.565, 11.476], [4.952, 2.414, 6.472], [0.078, 0.325, 11.343], [9.152, 8.893, 6.395], [4.192, 6.049, 5.966], [2.104, 0.169, 5.322], [2.278, 7.878, 5.281], [9.487, 4.816, 5.376], [2.871, 1.896, 10.057], [0.32, 9.263, 11.539], [5.515, 5.344, 6.639], [2.284, 7.912, 8.363], [5.249, 9.596, 10.304], [2.138, 6.531, 7.541], [2.01, 1.713, 7.51], [8.975, 10.398, 8.972], [1.031, 7.836, 11.37], [0.059, 5.143, 11.193], [8.05, 3.534, 10.605], [3.814, 0.082, 8.39], [1.738, 9.137, 7.466], [0.208, 5.152, 9.597], [9.233, 0.673, 12.199], [5.439, 6.651, 10.754], [3.894, 0.471, 12.09], [5.059, 9.886, 11.853], [0.465, 4.179, 5.801], [3.65, 2.209, 5.524], [4.754, 8.483, 12.61], [7.891, 9.655, 24.167], [2.644, 2.644, 24.184], [7.955, 7.822, 20.092], [2.644, 9.649, 24.172], [5.087, 6.141, 24.234], [2.621, 7.991, 19.95], [6.516, 2.644, 22.693], [10.331, 2.648, 24.23], [7.891, 2.652, 24.161], [1.271, 9.65, 22.701], [10.333, 6.151, 24.224], [9.419, 2.612, 20.399], [6.871, 4.377, 18.498], [9.21, 9.402, 19.678], [6.913, 0.899, 18.752], [5.78, 2.606, 18.656], [8.205, 4.347, 20.117], [2.643, 6.151, 24.183], [5.087, 2.639, 24.228], [1.273, 2.65, 22.71], [2.776, 4.596, 20.124], [9.382, 8.656, 16.83], [10.656, 4.399, 22.415], [5.526, 9.771, 18.868], [2.68, 7.897, 22.221], [4.422, 4.023, 19.198], [6.804, 9.653, 20.579], [7.784, 7.063, 15.789], [7.928, 7.898, 22.216], [10.622, 6.051, 18.821], [10.654, 7.9, 22.409], [1.467, 6.212, 20.553], [2.683, 4.402, 22.228], [9.186, 7.899, 23.798], [3.935, 0.892, 23.806], [8.313, 0.831, 20.096], [6.756, 6.035, 20.574], [7.929, 4.407, 22.212], [2.757, 0.739, 20.124], [5.086, 9.642, 24.231], [6.299, 7.874, 18.834], [10.332, 9.649, 24.224], [9.182, 0.899, 23.795], [7.926, 0.9, 22.209], [1.785, 2.662, 20.456], [9.319, 6.181, 20.403], [10.655, 0.902, 22.411], [5.4, 0.892, 22.409], [1.443, 9.678, 20.552], [3.966, 9.494, 20.206], [5.405, 4.395, 22.418], [3.935, 7.891, 23.806], [6.796, 2.701, 20.541], [5.534, 5.901, 18.857], [9.183, 4.399, 23.798], [10.698, 9.891, 18.238], [6.517, 9.645, 22.698], [9.579, 1.065, 18.471], [3.905, 6.377, 19.97], [1.032, 7.959, 18.611], [2.679, 0.904, 22.221], [5.403, 7.893, 22.416], [5.448, 2.02, 16.7], [7.893, 6.15, 24.177], [1.59, 0.855, 18.507], [1.274, 6.15, 22.706], [6.522, 6.145, 22.703], [3.938, 4.392, 23.811], [10.804, 2.691, 18.782], [4.63, 6.251, 17.125], [4.413, 1.185, 19.148], [0.544, 4.458, 14.649], [10.638, 8.344, 14.634], [0.457, 2.925, 16.684], [3.749, 8.456, 17.913], [1.372, 6.611, 14.337], [8.903, 7.116, 16.752], [6.368, 6.773, 13.346], [8.732, 3.814, 15.717], [8.198, 2.546, 14.833], [3.896, 7.53, 16.624], [10.178, 6.29, 16.594], [9.76, 2.197, 14.546], [10.299, 3.442, 15.442], [9.556, 4.31, 18.602], [6.55, 8.592, 14.489], [9.866, 9.386, 15.391], [6.146, 0.855, 15.981], [10.347, 6.688, 11.644], [2.535, 7.108, 16.092], [5.682, 0.416, 14.647], [1.538, 4.544, 18.605], [4.718, 8.204, 15.57], [8.594, 6.904, 18.249], [7.316, 2.814, 13.718], [6.208, 10.082, 16.858], [7.68, 1.493, 15.888], [8.581, 9.749, 14.723]]}, "notes_on_the_results": {"known_limit": "Where our DFT code holds a lanthanide's 4f shell in the core, it uses pslibrary's PAW files with an added f projector. That projector was set by agreement with VASP, so a repeat in VASP isn't wholly independent. "}, "run_times": ["melt and quench of 2 cells with the learned potential PET-MAD, 64 runs (170 atoms): 3,767 to 6,128 s each on 4 vCPUs (AMD EPYC).", "r²SCAN relaxation in our DFT code, 128 runs (170 atoms): 126 to 942 s each on 16 vCPUs (AMD EPYC, Intel Xeon).", "HSE06 single point in our DFT code, 4 runs (170 atoms): 458 to 932 s each on 16 vCPUs (AMD EPYC, Intel Xeon)."]}